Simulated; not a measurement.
{"series": "W((CH3)3CN)2(N(CH3)2)* → W((CH3)3CN)(N(CH3)2)* + (CH3)3CN*, on the clean faces of conductors", "what_changes": "the face", "about": "These values are gathered from the members' own records, and the series may have further members that aren't given here. A pair of members is compared in the methods that have both. The methods disagree on it if two put it in opposite orders, each by more than any stated margin, and it's otherwise too close to tell if one is within that margin. Signs are counted likewise. A percentage is null where the mean size is within the margin. Agreement between methods doesn't show that they're right.", "quantities": [{"quantity": "the reaction's energy, in eV", "methods_and_checks": ["Plane-wave PAW DFT. rev-vdW-DF2 made the structures and vibrations, from starts that learned potentials proposed, and r²SCAN+rVV10, optB88-vdW and RPBE are single points on those structures. optB88-vdW is close kin to rev-vdW-DF2, so their agreement shows little, and RPBE has no dispersion, so it binds large fragments too weakly. A star marks what is adsorbed. Each fragment is alone in its cell on a clean face, where a film that grows is crowded and rough. Energies are electronic, with no zero-point energy unless they say so. Against 9 binding energies of H, O and small molecules on Ru, Rh and Ir, derived from measurements, the mean absolute error was 0.33 eV (29% of the mean size) in rev-vdW-DF2, 0.49 (43%) in r²SCAN+rVV10, 0.33 (29%) in optB88-vdW and 0.29 (25%) in RPBE. In rev-vdW-DF2, all of them were too strong. RPBE's error is mostly that of NH₃ and two alkanes, which it binds too weakly or not at all. In rev-vdW-DF2, 7 differences between them of over 0.2 eV (0.61 on average) were 25% off, and 100% had the right sign. So rev-vdW-DF2 missed our pass mark (0.2 eV and 25%, with differences under 50% off and 85% right in sign). Trends between faces are barely tested. No measured case had a halogen, a precursor or a large ligand, or was on Mo or a compound. In all 26 whole reactions that were checked against tabulated enthalpies (of metal halides, carbonyls and RuO₄), all four methods put the way from the gaseous precursor to the film too far uphill, by a mean 1.6 to 1.9 eV a molecule (47% to 57% of the mean size). Their spread doesn't show this error, and how it's shared among the steps is unknown."], "members": [{"member": "W(110)", "rev-vdW-DF2": -1.21, "r²SCAN+rVV10": -1.32, "optB88-vdW": -1.2, "RPBE": -1.25}, {"member": "tetragonal WSi₂(112)", "rev-vdW-DF2": -0.64, "r²SCAN+rVV10": -0.64, "optB88-vdW": -0.59, "RPBE": -0.72}], "agreement": {"margin": 0.05, "all methods but RPBE": {"on_each_member's_sign": {"agree": 2, "disagree": 0}, "on_each_pair's_order": {"agree": 1, "disagree": 0}}, "all methods": {"on_each_member's_sign": {"agree": 2, "disagree": 0}, "on_each_pair's_order": {"agree": 1, "disagree": 0}}, "r²SCAN+rVV10 against rev-vdW-DF2": {"on_each_member's_sign": {"agree": 2, "disagree": 0}, "on_each_pair's_order": {"agree": 1, "disagree": 0}, "mean_difference": -0.055, "mean_absolute_difference_as_percent_of_the_mean_size": 5.9, "mean_absolute_difference_in_changes_between_members_as_percent_of_their_mean_size": 19.3}, "optB88-vdW against rev-vdW-DF2": {"on_each_member's_sign": {"agree": 2, "disagree": 0}, "on_each_pair's_order": {"agree": 1, "disagree": 0}, "mean_difference": 0.03, "mean_absolute_difference_as_percent_of_the_mean_size": 3.2, "mean_absolute_difference_in_changes_between_members_as_percent_of_their_mean_size": 7.0}, "RPBE against rev-vdW-DF2": {"on_each_member's_sign": {"agree": 2, "disagree": 0}, "on_each_pair's_order": {"agree": 1, "disagree": 0}, "mean_difference": -0.06, "mean_absolute_difference_as_percent_of_the_mean_size": 6.5, "mean_absolute_difference_in_changes_between_members_as_percent_of_their_mean_size": 7.0}}}, {"quantity": "the barrier, as the rise from the reactants to the highest of them, the top and the products, in eV", "methods_and_checks": ["Plane-wave PAW DFT. rev-vdW-DF2 made the structures and vibrations, from starts that learned potentials proposed, and r²SCAN+rVV10, optB88-vdW and RPBE are single points on those structures. optB88-vdW is close kin to rev-vdW-DF2, so their agreement shows little, and RPBE has no dispersion, so it binds large fragments too weakly. A star marks what is adsorbed. Each fragment is alone in its cell on a clean face, where a film that grows is crowded and rough. Energies are electronic, with no zero-point energy unless they say so. Against 15 barriers of small molecules on Ru, Rh, Ir and NiAl, derived from measurements (three are those of functionals that match molecular beams, one of them RPBE), the mean absolute error was 0.41 eV (46% of the mean size) in rev-vdW-DF2, 0.50 (55%) in r²SCAN+rVV10, 0.35 (39%) in optB88-vdW and 0.16 (18%) in RPBE. On average rev-vdW-DF2 put the 7 from the gas 0.56 eV (77%) too low, the 5 splittings on the surface 0.29 eV (31%) too low and the 3 recombinations 0.28 eV (22%) too high. In rev-vdW-DF2, 29 differences between them of over 0.2 eV (0.87 on average) were 58% off, and 86% had the right sign. So rev-vdW-DF2 missed our pass mark (0.2 eV and 25%, with differences under 50% off and 85% right in sign). RPBE met it. Trends between faces are barely tested. No measured case had a halogen, a precursor or a large ligand, or was on Mo or a silicide. In all 26 whole reactions that were checked against tabulated enthalpies (of metal halides, carbonyls and RuO₄), all four methods put the way from the gaseous precursor to the film too far uphill, by a mean 1.6 to 1.9 eV a molecule (47% to 57% of the mean size). Their spread doesn't show this error, and how it's shared among the steps is unknown."], "members": [{"member": "W(110)", "optB88-vdW": 1.1, "RPBE": 1.58}, {"member": "tetragonal WSi₂(112)", "rev-vdW-DF2": 1.18, "r²SCAN+rVV10": 1.3, "optB88-vdW": 1.12, "RPBE": 0.96}]}]}